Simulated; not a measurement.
{"formula": "YNi2GaSi", "space_group": "P4/nmm", "property": "phonon-limited electrical resistivity", "method": {"name": "Harmonic phonons and their coupling to the electrons by linear response in r²SCAN, without spin–orbit coupling, and then the Boltzmann equation, whose result our own script scales to the converged plasma energy", "program": "dft", "known_error": "In our tests it gave 0.35 to 1.6 times the measured resistivities of 37 compounds, and typically 0.85 times."}, "notes": ["The mesh of phonons stands for a supercell 11 Å wide. The electrons' smearing of 0.4 eV, with which the phonons were calculated, can hide a weak charge-density wave. For the sums over the Fermi surface, the phonons and their coupling were interpolated onto a much denser mesh.", "The resistivity that is given without an axis is the inverse of the conductivity's mean over directions, the mean free path is a mean too, and the plasma energy a root mean square.", "In our tests on 20 superconductors, λ in r²SCAN was typically 1.5 times the value inferred from experiment."], "caution": "Some of these results are doubtful; see the notes after them.", "structure": {"origin_choice": 2, "cell": {"a": 3.972, "c": 9.684}, "sites": [["Y", "2c", 0.25, 0.25, 0.2456], ["Ni", "2a", 0.75, 0.25, 0], ["Ni", "2c", 0.25, 0.25, 0.6437], ["Ga", "2b", 0.75, 0.25, 0.5], ["Si", "2c", 0.25, 0.25, 0.8762]], "relaxed_in": "r²SCAN", "starting_structure": "a guess, made by putting other elements into another crystal's structure, and relaxing or resizing it with learned potentials"}, "values": {"resistivity_300K_microohm_cm": 22, "resistivity_by_axis_300K_microohm_cm": {"a": 19, "c": 34}, "resistivity_rise_300K_percent_per_K": 0.37, "resistivity_77K_microohm_cm": 3.5, "resistivity_of_8nm_wire_along_best_of_three_axes_300K_microohm_cm": 29, "current_weighted_mean_free_path_300K_nm": 5.1, "drude_lifetime_300K_fs": 9.3, "electronic_thermal_conductivity_by_wiedemann_franz_300K_W_per_m_K": 33, "plasma_energy_eV": 4.8, "plasma_energy_by_axis_eV": {"a": 5.3, "c": 3.8}, "root_mean_square_fermi_speed_1e6_m_per_s": 0.49, "states_of_both_spins_at_fermi_level_per_eV_per_atom": 0.58, "electron_phonon_coupling_lambda": 0.43, "transport_electron_phonon_coupling": 0.46, "phonon_energy_below_which_half_of_the_transport_coupling_lies_meV": 16, "phonon_energy_below_which_half_of_the_resistivity_at_77K_lies_meV": 14}, "ground_state": {"method": "r²SCAN", "program": "dft", "energy_above_hull_meV_per_atom": 0, "magnetic_order": "none"}, "notes_on_the_results": {"notes": ["In μΩ cm, the resistivity is 1207 times the transport coupling, λ_tr, over the square of the plasma energy in eV, times 0.95 for how fully 300 K excites the phonons, and times 1.01 for the rest: the current favours the states that scatter least, and the bands change within kT of the Fermi level. The rise with temperature and the value at 77 K are by Ziman's formula, which at 77 K lay 10 to 80% above the full Boltzmann equation in our tests.", "The wire is a square one along a, the best of three directions at right angles, whose walls scatter every electron diffusely. Wires in other directions may differ: in our two tests on cubic metals, they gave up to 7% more in NiAl, and about twice as much in ReO₃.", "The mean free path isn't scaled to the converged plasma energy, and its convergence with the mesh for the Fermi surface wasn't checked. With an eighth of the points on the mesh for the Fermi surface, the resistivity comes out within 1%, and the wire's differs by under 1%. The full mesh's density of states is within 3% of the converged one. The phonons' own mesh wasn't refined. At q = (0, 0, 0.5), q = (0.5, 0, 0.5) and q = (0.5, 0.5, 0.5) in the reciprocal axes of the cell that is given, where a distortion would double the primitive cell, the phonons are merely interpolated, so an instability there could be missed."]}, "run_times": {"this_property": ["r²SCAN single point, 2 runs (10 atoms): 11 s (64 k-points) and 17 s (588 k-points) on 4 vCPUs (Intel Xeon).", "r²SCAN relaxation (10 atoms, 256 k-points, 2 steps): 12 s on 4 vCPUs (Intel Xeon).", "r²SCAN DFPT electron–phonon coupling with its ground state, Boltzmann resistivity and Eliashberg equations (10 atoms, 216 k-points, 8-point q-mesh, 4,096-point fine k- and q-mesh): 44 min on 60 vCPUs (Intel Xeon).", "Together these used 44 vCPU-hours."]}}